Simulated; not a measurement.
{"formula": "MgS", "space_group": "R3m", "property": "surface energy and band edges", "of": {"face": "(0 1 -1 5)", "terminations": ["S, with Mg at 0.74 Å beneath it as cut", "Mg, with Mg at 0.27 Å and S at 0.73 Å beneath it as cut"]}, "method": {"name": "r²SCAN on a slab", "program": "dft"}, "notes": ["The cut isn't flat, but goes round some atoms.", "The cut breaks 8.7 Mg–S (2.45 to 2.46 Å) bonds per nm², for the two new faces together.", "The slab's two sides differ, so its energy and stress are their means, and any pair of numbers is in the order of the terminations.", "The slab is bare and stoichiometric. A learned potential (PET-OMat) chose its cut.", "The remaining notes are on the crystal's structure and ground state.", "The gap in r²SCAN is typically 20 to 30% too narrow, by our tests."], "caution": "Some of these results are doubtful; see the notes after them.", "values": {"mean_surface_energy_J_per_m2": null, "ionisation_energy_eV": null, "electron_affinity_eV": null}, "structure": {"cell": {"a": 4.015, "c": 39.012}, "sites": [["Mg", "3a", 0, 0, 0], ["Mg", "3a", 0, 0, 0.1662], ["Mg", "3a", 0, 0, 0.4164], ["Mg", "3a", 0, 0, 0.5831], ["S", "3a", 0, 0, 0.1033], ["S", "3a", 0, 0, 0.3536], ["S", "3a", 0, 0, 0.5201], ["S", "3a", 0, 0, 0.937]], "relaxed_in": "r²SCAN", "starting_structure": "a calculated one from the Alexandria database", "slab": {"atoms": 48, "thickness_A": 19.1, "surface_cell": {"a": 4.01, "b": 14.38, "gamma": 82.0}}}, "ground_state": {"method": "r²SCAN", "program": "dft", "energy_above_hull_meV_per_atom": 27, "magnetic_order": "none"}, "notes_on_the_results": {"notes": ["As cut, the slab has an electric field inside, from a polar cut or from charge that passes between its sides, and it wasn't relaxed. Another termination of this face needn't have one. Such a field tilts a slab's levels, and makes its energy depend on its thickness. So its figures are unreliable, and none is given as a value.", "The remaining notes are on the crystal's structure and ground state.", "The crystal lies 27 meV per atom above another structure of this formula, a measured one (COD 9008672) in space group Fm-3m."], "on_the_method": {"known_error": "None applies, since it gives no value."}}, "run_times": {"this_property": ["The learned potential PET-OMat, first guess at the structure, which DFT may not use (8 atoms): 12 s on 4 vCPUs (AMD EPYC).", "The learned potential PET-OMat, screening and relaxations of candidate slabs, 5 runs (at most 128 atoms): from 55 s (1 face) to 5.1 min (14 faces) on 16 vCPUs, summing to 9.7 min.", "r²SCAN relaxation in a fixed cell, 3 runs (cell with vacuum, 4 steps): from 23 s (32 atoms, 8 k-points) to 46 s (72 atoms, 6 k-points) on 16 vCPUs (Intel Xeon), summing to 1.8 min.", "r²SCAN single point, 21 runs: from 15 s (32 atoms, 10 k-points, cell with vacuum) to 7.2 min (80 atoms, 35 k-points, cell with vacuum) on 16 vCPUs, summing to 38 min.", "r²SCAN single point, 8 runs: from 11 s (8 atoms, 72 k-points) to 38 s (48 atoms, 2 k-points, cell with vacuum) on 4 vCPUs (Intel Xeon), summing to 2.7 min.", "r²SCAN single point with band energies (72 atoms, 6 k-points, bands at 17 k-points, cell with vacuum): 2.5 min on 16 vCPUs (Intel Xeon).", "r²SCAN single point with band energies (8 atoms, 49 k-points, bands at 1 k-point): 6 s on 4 vCPUs (Intel Xeon).", "HSE06 single point with band energies (8 atoms, 49 k-points, bands at 2 k-points): 26 s on 16 vCPUs (Intel Xeon).", "HSE06 single point (48 atoms, 2 k-points, cell with vacuum): 58 s on 16 vCPUs (Intel Xeon).", "Together these used 14 vCPU-hours.", "These runs were for 8 cuts of its faces together."]}}